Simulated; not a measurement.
{"material": "amorphous SiO₂/largely crystalline HfO₂ with an oxide layer of 75% Ba and 25% Nb", "family": "dipole layers between amorphous silica and largely crystalline hafnia", "design": {"dopant": "Nb", "codopant": "Ba", "share": 75}, "added_cations_1e14_per_cm2": {"Ba": 5.44, "Nb": 1.81}, "method": "Learned potentials made this structure. NEP89 quenched the two films, and PET-MAD relaxed them, and then, with every mass set to 25 u, melted the middle of the stack at 5000 K, held it at 3200 K for 4.5 ps, cooled it to 1400 K in 9 ps and then to 100 K, and relaxed it. r²SCAN at 500 eV (PAW, Γ point, dipole correction) then relaxed it for up to 12 steps, towards 0.12 eV/Å. Atoms tagged 0 stayed where the potentials put them, and those tagged 2 moved as one body. The undoped stacks' and crystalline oxides' values were calculated beforehand in the DFT code, with the same PAW files. A threshold shift is the vacuum step of a blank, which is the same stack with a layer of HfO₂, less this stack's.", "check_against_measurements": "This method missed its check: for six elements, differences between mean shifts were 0.32 V off, where 0.25 was allowed and predicting no change gives 0.44. That supports a large change's direction, and not its size. The other quantities are unchecked. No measured shift was compared for Ba. No measured shift was compared for Nb.", "limits": "There is no silicon channel, gate metal or fixed charge, and the layer was put at the interface by hand. The potentials have no explicit long-range electrostatics. PET-MAD's energies favour large dipoles more than r²SCAN's do, so it probably exaggerates differences between layers. The slab's free faces can set its gap. The melt's height is fixed by an assumed volume for each oxide, which the added thickness mostly repeats.", "note": "This is one small glass. Its step scatters from glass to glass by 0.6 to 1.2 V, depending on the layer, so only the mean of many is a prediction. A state's shares are as the DFT code divides it among the atoms, and another division would give other shares.", "zero_of_the_shifts": "The blank only adds HfO₂ to HfO₂, which should shift nothing, yet its vacuum step lies 0.26 ± 0.05 V from that of the stack with no layer, for an unknown cause. So the zero of these shifts is unsure by about that much, and those from the blank were mostly more negative than the measured ones.", "threshold_shift_of_all_cells_V": {"mean": -1.18, "standard_error": 0.075, "cells": 127, "mean_from_the_stack_with_no_layer": -0.92}, "r2SCAN": {"vacuum_step_hafnia_less_silica_eV": 1.083, "slab_gap_eV": 2.747, "highest_filled_state_shares": {"Si": 0.03, "O": 0.94, "Hf": 0.02, "Ba": 0.01, "Nb": 0.0}, "lowest_empty_state_shares": {"Si": 0.37, "O": 0.6, "Hf": 0.0, "Ba": 0.03, "Nb": 0.0}, "threshold_shift_V": -1.704, "largest_force_left_eV_per_angstrom": 0.088, "dopants": {"Ba": {"effective_coordination_number": 5.89, "oxygen_bond_angstrom": 2.717, "share_of_its_oxygens_on_Si": 0.57, "share_of_its_oxygens_on_Hf": 0.43}, "Nb": {"effective_coordination_number": 5.11, "oxygen_bond_angstrom": 1.972, "share_of_its_oxygens_on_Si": 0.0, "share_of_its_oxygens_on_Hf": 0.8}}, "Si_O_Si_bridges": 44, "oxygens_on_one_Si": 8, "O_O_bonds": 0}, "structure_from_the_learned_potentials": {"cell_angstrom": [10.5, 10.5, 30.0], "elements": "Si O O Si Si O O O O Si O O O Si O Si O Si O O O O Si O Si Si Si Si O O Si O O O Si Si Si Si O O O O Si O O O Si O O O O O O O O Si O O O O O O O O O Si O Si O Si O Si O O O Hf O O Hf O Hf Hf Hf O O Hf Hf O Hf O O O Hf O Hf O O O O O Hf Hf O O Hf O Hf O O O O O O Hf Hf O O Hf O O O O O Hf O Hf O O O Hf O Hf O O O Hf Hf O O Hf O O O O Ba Ba O O O Nb O O O Ba Ba O O O O Nb Ba O Ba", "tags": "0111101011101010110111000111001100110100100001010011111111011110001000012122112121212112222112111121222122111121111221221211222222122112121121211111111111111111111", "positions_angstrom": [[6.169, 8.598, 8.588], [10.011, 9.946, 12.496], [9.683, 3.155, 9.766], [10.387, 10.126, 10.912], [7.207, 7.431, 12.218], [3.147, 6.063, 6.829], [9.795, 2.461, 14.81], [7.966, 6.501, 6.085], [5.152, 7.995, 9.757], [5.409, 1.756, 11.864], [8.378, 4.252, 11.763], [3.481, 0.656, 8.248], [7.8, 7.724, 13.63], [1.668, 5.991, 7.519], [6.136, 8.692, 11.928], [1.436, 3.488, 6.22], [10.438, 9.734, 15.057], [0.654, 10.106, 13.687], [7.749, 8.847, 8.779], [2.278, 6.378, 13.869], [5.424, 1.296, 10.242], [1.918, 9.065, 13.445], [9.06, 3.06, 6.565], [9.16, 4.525, 7.21], [2.323, 1.757, 8.436], [9.851, 3.947, 11.182], [0.51, 2.649, 13.823], [2.291, 7.591, 12.811], [2.502, 4.258, 5.207], [5.231, 5.897, 5.429], [8.862, 7.899, 9.54], [0.088, 5.309, 10.698], [0.892, 1.212, 8.958], [1.892, 6.64, 8.999], [4.69, 8.666, 11.211], [6.989, 4.417, 12.589], [6.396, 6.218, 6.573], [1.527, 6.052, 10.551], [6.425, 4.864, 7.51], [9.197, 1.808, 7.599], [5.889, 3.361, 11.841], [5.918, 7.503, 7.428], [6.14, 3.351, 6.933], [2.119, 2.193, 6.884], [5.834, 2.175, 8.003], [2.853, 2.195, 9.95], [3.899, 4.96, 5.856], [3.781, 9.959, 10.869], [10.445, 3.09, 5.625], [4.702, 3.563, 6.184], [2.746, 5.157, 10.973], [1.42, 0.205, 11.129], [3.832, 7.729, 12.239], [0.179, 3.055, 12.253], [1.613, 3.76, 14.366], [2.899, 0.879, 11.038], [1.29, 1.127, 13.753], [9.334, 0.655, 10.192], [7.493, 2.953, 6.05], [2.568, 5.323, 16.238], [1.362, 7.37, 11.518], [10.154, 8.783, 10.002], [3.73, 1.387, 18.986], [9.209, 6.753, 8.417], [0.376, 6.528, 6.598], [5.028, 0.92, 8.667], [6.125, 0.911, 12.982], [9.854, 1.72, 9.081], [5.696, 10.062, 8.167], [9.309, 6.097, 6.968], [1.32, 4.409, 7.58], [1.508, 5.348, 14.966], [7.392, 10.18, 22.976], [8.152, 7.311, 10.862], [2.138, 2.444, 24.741], [5.642, 3.816, 23.266], [6.342, 6.616, 17.454], [5.541, 3.508, 21.206], [3.894, 6.399, 24.369], [7.205, 8.852, 19.029], [2.142, 3.814, 23.268], [5.466, 8.444, 17.724], [9.141, 9.066, 23.268], [3.747, 1.624, 12.214], [5.645, 5.254, 24.792], [0.113, 1.522, 20.761], [0.311, 8.075, 20.534], [7.391, 7.654, 22.784], [0.394, 6.401, 24.369], [0.389, 7.653, 22.784], [9.142, 7.695, 24.742], [5.633, 8.72, 21.22], [2.509, 10.366, 19.488], [5.644, 0.004, 24.791], [1.958, 6.546, 17.897], [9.069, 10.104, 17.404], [0.465, 10.186, 19.91], [1.936, 8.004, 16.516], [2.139, 7.694, 24.744], [1.758, 0.15, 17.576], [2.141, 9.065, 23.27], [7.394, 6.4, 24.368], [3.887, 7.653, 22.785], [5.838, 3.926, 16.98], [0.392, 1.151, 24.366], [0.392, 10.178, 22.978], [0.371, 4.802, 20.191], [5.844, 6.395, 20.384], [2.217, 1.218, 20.983], [9.311, 3.55, 21.173], [0.388, 2.402, 22.782], [0.653, 5.044, 18.257], [9.039, 8.907, 21.211], [7.391, 2.829, 20.564], [7.506, 7.647, 20.656], [9.142, 0.004, 24.792], [3.886, 2.402, 22.783], [5.68, 5.199, 18.704], [0.394, 4.93, 22.979], [2.143, 0.003, 24.792], [0.521, 2.772, 19.388], [5.639, 2.446, 24.737], [9.386, 6.461, 20.432], [4.046, 7.587, 20.609], [2.145, 5.252, 24.793], [3.892, 1.152, 24.367], [9.139, 2.446, 24.738], [3.892, 4.929, 22.978], [5.64, 7.695, 24.74], [9.142, 3.816, 23.266], [2.157, 3.92, 21.123], [7.393, 1.152, 24.365], [3.891, 10.178, 22.978], [4.27, 3.685, 18.855], [3.885, 6.532, 18.664], [5.642, 9.066, 23.267], [3.686, 2.695, 20.603], [7.388, 2.405, 22.781], [2.31, 8.83, 21.084], [0.507, 9.292, 17.004], [9.143, 5.254, 24.792], [0.438, 7.941, 18.516], [7.393, 4.931, 22.976], [6.387, 5.935, 12.11], [5.086, 5.96, 15.119], [7.822, 10.171, 14.617], [3.979, 8.981, 19.09], [8.648, 1.162, 20.007], [5.994, 10.396, 17.413], [7.7, 0.304, 18.448], [7.414, 1.822, 17.275], [4.21, 1.839, 16.35], [6.979, 4.347, 14.147], [1.852, 2.813, 17.155], [4.86, 5.068, 10.029], [6.232, 1.552, 19.496], [1.676, 6.452, 20.245], [7.375, 4.252, 19.224], [5.035, 8.447, 15.834], [5.384, 2.214, 17.696], [4.013, 10.468, 14.747], [0.032, 5.678, 15.36], [8.553, 4.238, 16.268]]}, "structure_after_r2SCAN": {"cell_angstrom": [10.5, 10.5, 30.0], "elements": "Si O O Si Si O O O O Si O O O Si O Si O Si O O O O Si O Si Si Si Si O O Si O O O Si Si Si Si O O O O Si O O O Si O O O O O O O O Si O O O O O O O O O Si O Si O Si O Si O O O Hf O O Hf O Hf Hf Hf O O Hf Hf O Hf O O O Hf O Hf O O O O O Hf Hf O O Hf O Hf O O O O O O Hf Hf O O Hf O O O O O Hf O Hf O O O Hf O Hf O O O Hf Hf O O Hf O O O O Ba Ba O O O Nb O O O Ba Ba O O O O Nb Ba O Ba", "tags": "0111101011101010110111000111001100110100100001010011111111011110001000012122112121212112222112111121222122111121111221221211222222122112121121211111111111111111111", "positions_angstrom": [[6.169, 8.598, 8.588], [10.085, 9.915, 12.439], [9.689, 3.177, 9.698], [10.441, 10.123, 10.865], [7.278, 7.504, 12.252], [3.147, 6.063, 6.829], [9.872, 2.438, 14.731], [7.966, 6.501, 6.085], [5.163, 8.007, 9.744], [5.429, 1.827, 11.825], [8.381, 4.275, 11.647], [3.481, 0.656, 8.248], [7.87, 7.838, 13.642], [1.668, 5.991, 7.519], [6.184, 8.731, 11.896], [1.436, 3.488, 6.22], [10.527, 9.751, 14.999], [0.727, 10.085, 13.625], [7.749, 8.847, 8.779], [2.358, 6.334, 13.722], [5.434, 1.323, 10.217], [1.993, 9.058, 13.366], [9.06, 3.06, 6.565], [9.16, 4.525, 7.21], [2.323, 1.757, 8.436], [9.86, 3.954, 11.118], [0.564, 2.62, 13.709], [2.342, 7.591, 12.736], [2.502, 4.258, 5.207], [5.231, 5.897, 5.429], [8.883, 7.92, 9.533], [0.095, 5.318, 10.659], [0.892, 1.212, 8.958], [1.892, 6.64, 8.999], [4.743, 8.694, 11.201], [7.032, 4.446, 12.518], [6.396, 6.218, 6.573], [1.536, 6.042, 10.538], [6.425, 4.864, 7.51], [9.197, 1.808, 7.599], [5.886, 3.441, 11.761], [5.918, 7.503, 7.428], [6.14, 3.351, 6.933], [2.119, 2.193, 6.884], [5.834, 2.175, 8.003], [2.863, 2.227, 9.924], [3.899, 4.96, 5.856], [3.84, 9.99, 10.871], [10.445, 3.09, 5.625], [4.702, 3.563, 6.184], [2.74, 5.12, 10.94], [1.481, 0.19, 11.051], [3.876, 7.702, 12.146], [0.165, 3.018, 12.154], [1.699, 3.722, 14.183], [2.94, 0.906, 11.026], [1.346, 1.114, 13.618], [9.354, 0.66, 10.199], [7.493, 2.953, 6.05], [2.542, 5.306, 16.063], [1.386, 7.379, 11.463], [10.196, 8.811, 9.908], [3.882, 1.47, 18.718], [9.209, 6.753, 8.417], [0.376, 6.528, 6.598], [5.028, 0.92, 8.667], [6.196, 0.996, 12.902], [9.854, 1.72, 9.081], [5.696, 10.062, 8.167], [9.309, 6.097, 6.968], [1.32, 4.409, 7.58], [1.532, 5.309, 14.76], [7.487, 10.224, 22.679], [8.209, 7.361, 10.877], [2.233, 2.488, 24.445], [5.737, 3.86, 22.969], [6.5, 6.582, 17.24], [5.64, 3.499, 20.892], [3.989, 6.443, 24.072], [7.339, 8.889, 18.784], [2.237, 3.858, 22.972], [5.53, 8.328, 17.409], [9.236, 9.11, 22.972], [3.779, 1.678, 12.183], [5.74, 5.298, 24.496], [0.202, 1.486, 20.466], [0.41, 8.104, 20.248], [7.485, 7.698, 22.488], [0.489, 6.445, 24.072], [0.484, 7.697, 22.488], [9.237, 7.739, 24.445], [5.749, 8.804, 20.931], [2.704, 10.419, 19.189], [5.738, 0.048, 24.495], [1.966, 6.561, 17.681], [9.194, 10.394, 17.212], [0.612, 10.178, 19.44], [1.895, 8.034, 16.37], [2.234, 7.738, 24.447], [2.014, 0.162, 17.265], [2.236, 9.109, 22.973], [7.488, 6.444, 24.071], [3.982, 7.697, 22.489], [5.81, 4.077, 16.726], [0.487, 1.195, 24.07], [0.487, 10.222, 22.682], [0.412, 4.803, 19.933], [5.962, 6.444, 20.159], [2.302, 1.23, 20.687], [9.364, 3.583, 20.876], [0.483, 2.446, 22.486], [0.618, 5.051, 17.994], [9.16, 8.971, 20.91], [7.495, 2.79, 20.286], [7.657, 7.657, 20.4], [9.237, 0.048, 24.495], [3.98, 2.446, 22.486], [5.729, 5.237, 18.518], [0.488, 4.974, 22.682], [2.238, 0.047, 24.496], [0.592, 2.762, 19.13], [5.734, 2.49, 24.441], [9.429, 6.47, 20.212], [4.202, 7.688, 20.343], [2.24, 5.296, 24.497], [3.987, 1.196, 24.07], [9.234, 2.49, 24.441], [3.987, 4.973, 22.682], [5.734, 7.739, 24.444], [9.237, 3.86, 22.97], [2.222, 3.965, 20.835], [7.488, 1.196, 24.068], [3.986, 10.222, 22.682], [4.27, 3.804, 18.623], [3.986, 6.624, 18.412], [5.736, 9.11, 22.971], [3.749, 2.755, 20.339], [7.482, 2.449, 22.485], [2.412, 8.858, 20.762], [0.553, 9.4, 16.97], [9.238, 5.298, 24.495], [0.318, 7.864, 18.26], [7.488, 4.975, 22.68], [6.456, 5.992, 12.12], [5.042, 5.822, 14.9], [8.002, 10.626, 14.635], [4.18, 9.079, 18.817], [8.738, 1.154, 19.754], [6.264, 10.129, 16.864], [7.671, 0.252, 18.197], [7.3, 1.838, 16.898], [4.318, 1.903, 16.076], [7.067, 4.28, 14.059], [1.889, 2.805, 16.924], [4.873, 5.197, 10.048], [6.346, 1.484, 19.151], [1.701, 6.46, 19.922], [7.415, 4.174, 18.901], [4.788, 8.195, 15.656], [5.454, 2.353, 17.407], [4.109, 10.368, 14.713], [0.028, 5.627, 15.01], [8.608, 4.386, 16.198]]}, "run_times": ["melt and quench of 2 cells with the learned potential PET-MAD, 64 runs (163 atoms): 2,901 to 10,385 s each on 4 vCPUs (AMD EPYC, Intel Xeon).", "r²SCAN relaxation, 127 runs (163 atoms): 127 to 1,508 s each on 16 vCPUs (AMD EPYC, Intel Xeon).", "HSE06 single point, 4 runs (163 atoms): 476 to 915 s each on 16 vCPUs (AMD EPYC, Intel Xeon)."]}